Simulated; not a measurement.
{"formula": "BiSb3Te6", "space_group": "P2_1/m", "property": "point defect", "of": {"defect": "Te vacancy", "site": ["Te", "2e", 0.5726, 0.25, 0.8914]}, "method": {"name": "HSE06 supercell at one k-point, with the atoms held where r²SCAN+rVV10 left them after a search in PBEsol, and corrected for its size", "program": "VASP 6.6.1, with our DFT code for the band gap and the permittivities, and pydefect 0.10.1 for the correction", "known_error": "Seven anion vacancies' levels were 0.5 eV from measured ones on average."}, "notes": ["The remaining notes are on the crystal's structure and ground state.", "Without spin–orbit coupling, the gap in r²SCAN+rVV10 of a compound of Pb, Bi or Po can be far wider than the real one, as it is in PbTe and Bi₂Te₃.", "With spin–orbit coupling a gap in r²SCAN+rVV10 is usually too narrow, so it needn't be nearer the real one than the gap without."], "caution": "Some of these results are doubtful; see the notes after them.", "values": {"host_band_gap_eV": 0.61, "stable_charges": [2, 0], "further_charges_may_be_stable": true, "transition_levels": [{"charges": "+2/0", "above_valence_band_eV": 0.39, "below_conduction_band_eV": 0.22}]}, "structure": {"cell": {"a": 12.607, "b": 4.279, "c": 13.454, "beta": 106.85}, "sites": [["Bi", "2e", 0.1698, 0.25, 0.4765], ["Sb", "2e", 0.3565, 0.25, 0.9419], ["Sb", "2e", 0.5819, 0.25, 0.6393], ["Sb", "2e", 0.9349, 0.25, 0.1613], ["Te", "2e", 0.1313, 0.25, 0.9904], ["Te", "2e", 0.2493, 0.25, 0.2864], ["Te", "2e", 0.5726, 0.25, 0.8914], ["Te", "2e", 0.6163, 0.25, 0.4386], ["Te", "2e", 0.7408, 0.25, 0.226], ["Te", "2e", 0.9927, 0.25, 0.6297]], "relaxed_in": "r²SCAN+rVV10", "starting_structure": "a calculated one from the Alexandria database"}, "ground_state": {"method": "r²SCAN+rVV10", "program": "our DFT code", "energy_above_hull_meV_per_atom": 38, "magnetic_order": "none"}, "notes_on_the_results": {"notes": ["Charges from +2 to 0 were calculated, in a supercell of 60 atoms whose images lie 12.6 Å apart. There, at one mean-value k-point, away from Γ, VASP relaxed nine defect structures with PBEsol, and then, with r²SCAN+rVV10, the best at each charge that the defect held. A relaxation stops, often at its first step in the second functional, once it is predicted to gain under 4 meV more in the first or 8 meV in the second, and that gain is counted. One that runs out of steps may have up to 50 meV left. The size correction (after Kumagai and Oba) uses a static permittivity taken as 32 to 85 by axis. In our DFT code's perturbation theory with r²SCAN a polar vibration is too near zero in frequency to fix the permittivity, and that vibration is taken as real and very soft. Of three sites it is on the one that is lowest at a charge of +2, by 0.01 and 0.14 eV in PBEsol. Its other charges were started only there, and on another site its levels may differ. Of the six sites that Te has, only three were calculated.", "VASP then ran HSE06 on three of the defect's structures and on the perfect cell, with the atoms held. Those are the states that were stable in r²SCAN or might become so, and the hybrid hasn't tested any other charge. The valence-band top is the perfect cell's highest level, moved by r²SCAN's step from its k-point to the true top, and the gap of 0.6 eV is HSE06's by our DFT code. Spin–orbit coupling is left out, and may narrow that gap by up to about 1 eV.", "As the Fermi level rises through the gap, the defect's charge goes from +2 to 0. (+2/0) lies 0.39 eV above the valence-band top and 0.22 eV below the conduction-band bottom. It takes more than one electron at once (negative U), and there the charge +1 lies 0.10 eV higher. No negative state was found to be stable in the gap.", "Counting from the valence-band top, the study from r²SCAN+rVV10's energies, in the same gap, has (+2/0) at 0.31 eV.", "At a charge of +2, its 4 nearest Sb (at first 2.99 to 3.43 Å away) move about 0.05 Å outwards. At a charge of 0, its 4 nearest Sb (at first 2.99 to 3.43 Å away) move by up to 0.2 Å inwards.", "No run was made at a negative charge, since the search stops where PBEsol shows no level of the defect's own for more electrons, so such a state isn't ruled out.", "The remaining notes are on the crystal's structure and ground state.", "The crystal lies 38 meV per atom above another structure of this formula, one from the Materials Project in space group Cm."]}, "run_times": {"this_property": ["Our DFT code, r²SCAN single point (20 atoms, 18 k-points): 16 s on 4 vCPUs (AMD EPYC).", "Our DFT code, r²SCAN single point (20 atoms, 56 k-points): 16 s on 16 vCPUs (AMD EPYC).", "Our DFT code, r²SCAN single point with band energies, 5 runs (20 atoms, 36 k-points): from 13 s (bands at 11 k-points) to 41 s (bands at 80 k-points) on 16 vCPUs (AMD EPYC), summing to 1.9 min.", "Our DFT code, HSE06 single point with band energies (20 atoms, 18 k-points, bands at 6 k-points): 5.4 min on 32 vCPUs (AMD EPYC).", "Our DFT code, r²SCAN single point with band energies (20 atoms, 36 k-points, bands at 4 k-points): 11 s on 16 vCPUs (AMD EPYC).", "Our DFT code, r²SCAN DFPT Γ-point phonons, permittivity and Born charges with their ground state (20 atoms, 56 k-points, 336-point k-mesh for the density and further k-points of its own for the field's response): 11 min on 32 vCPUs (AMD EPYC).", "Our DFT code, r²SCAN DFPT Γ-point phonons with their ground state (20 atoms, 224 k-points): 18 min on 16 vCPUs (AMD EPYC).", "pydefect, finite-size charge corrections, 10 runs: 2 to 3 s each on 4 vCPUs (AMD EPYC), summing to 25 s.", "Its runs, timed or not, include those on the perfect crystal, and the semilocal search for the defect's structures."]}}